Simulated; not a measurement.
{"formula": "Tl2RuCl4F2", "space_group": "C2/m", "property": "refractive index and optical absorption", "method": {"name": "r²SCAN+rVV10 by independent particles, moved to HSE06's gap, without excitons, local fields, phonons or spin–orbit coupling", "program": "dft", "known_error": "We have no test on magnets, and in our tests on 54 other crystals with direct gaps over 1.2 eV, it missed the refractive index measured below the gap by 3% on average."}, "notes": ["Spin–orbit coupling, which is left out, may change the gap and this spectrum.", "The onsets share the error of HSE06's gap. In our one test on a magnet of a 4d or 5d metal HSE06's gap was about 2 eV wider than the measured one, and in 44 magnetic insulators of 3d metals it missed by 0.7 eV on average.", "The remaining notes are on the crystal's structure and ground state.", "Without a U, the gap in r²SCAN+rVV10 of a compound with moments on an open d shell can be several times too narrow.", "The magnetic orders were compared without spin–orbit coupling, which is strong on Ru, and can change which is lowest.", "r²SCAN+rVV10 can choose the wrong magnetic order, or give one to a crystal that really has none."], "caution": "Some of these results are doubtful; see the notes after them.", "structure": {"cell": {"a": 10.897, "b": 6.844, "c": 5.465, "beta": 99.79}, "sites": [["Tl", "4i", 0.3346, 0, 0.6915], ["Ru", "2a", 0, 0, 0], ["Cl", "8j", 0.0987, 0.2445, 0.8037], ["F", "4i", 0.1366, 0, 0.2646]], "relaxed_in": "r²SCAN+rVV10", "starting_structure": "a calculated one from the Alexandria database"}, "values": {"refractive_index_at_long_wavelengths": 2.15, "electronic_permittivity": 4.63, "refractive_index_at_589_nm": 2.12, "refractive_index_at_589_nm_by_polarisation": {"along c": 2.04, "perpendicular to the bc plane": 2.1, "along b": 2.23}, "birefringence_at_long_wavelengths": 0.199, "birefringence_at_589_nm": 0.188, "abbe_number": null, "onset_of_direct_absorption_at_1_per_μm_eV": 1.93, "onset_above_band_gap_eV": 0.04, "onset_of_direct_absorption_at_10_per_μm_eV": 3.05, "direct_absorption_at_589_nm_per_μm": 3.6, "efficiency_of_an_ideal_solar_cell_0.5_μm_thick_by_direct_absorption_percent": 15.6}, "ground_state": {"method": "r²SCAN+rVV10", "program": "dft", "energy_above_hull_meV_per_atom": 7, "magnetic_order": "antiferromagnetic"}, "notes_on_the_results": {"notes": ["Every transition is moved up by 1.11 eV, which makes the least direct gap 1.92 eV, as in HSE06. The band gap in HSE06 is 1.89 eV, and without phonons nothing is absorbed between the two.", "The transition across r²SCAN+rVV10's least direct gap is weak: its Kane energy 2|p|²/m is 0.02 eV, as a mean over polarisations. No transition at that point up to 3.0 eV higher has a mean Kane energy of 1 eV.", "Some polarisation reaches 1 per μm at 1.92 eV, and at 2.01 eV all of them do, a spread of 0.09 eV. The first polarisation lies along b and the last at 43° from a, 90° apart.", "Up to 9 eV, the mean ε₂, smoothed by 0.1 eV, has peaks of 0.58 at 2.0 eV, 4.9 at 6.3 eV and 5.6 at 8.0 eV.", "Light of 589 nm lies above the direct gap, so the index there is the real part of a complex one, which we haven't tested and which can change fast with the wavelength. The mean index rises by 0.1026 from 656 to 486 nm, for an Abbe number of 10.9, which doesn't count, since the crystal absorbs at or near those wavelengths.", "Sunlight (AM1.5G) offers 17.1 mA/cm² above the band gap of 1.89 eV, of which a film 500 nm thick on a mirror, with no reflection at its front, absorbs 10.7. With only the radiative loss of a perfect absorber with that gap, a film's efficiency would be 15.6%. That is as uncertain as the absorption near the edge.", "The shift exceeds the gap that it corrects, so the strength of the absorption near the edge is uncertain. Where that absorption is strong, the index is uncertain too, even at long wavelengths. In a magnet one shift for all transitions is crude, and those within an ion's own shell, which colour many such crystals, are missing. With Tl, spin–orbit coupling could lower the edge by anything from almost nothing to about 1.2 eV, and no value from this spectrum is corrected for that. If p, d or f levels of Tl form a band edge, spin–orbit coupling mixes them, which can brighten a weak or forbidden transition, though not one that parity forbids, and can shrink the spread between polarisations."]}, "run_times": {"this_property": ["HSE06 single point with band energies (18 atoms, 18 k-points, bands at 10 k-points, spin-polarised): 39 s on 16 vCPUs (Intel Xeon).", "r²SCAN+rVV10 single point with independent-particle optics (18 atoms, 108 k-points, 54-point k-mesh for the optics, 170 bands, k·p interpolation between the k-points, spin-polarised): 81 s on 16 vCPUs (Intel Xeon).", "r²SCAN+rVV10 single point with independent-particle optics (18 atoms, 108 k-points, 1 k-point for the optics, 37 empty bands, spin-polarised): 94 s on 16 vCPUs (Intel Xeon).", "Together these used 57 vCPU-minutes."]}}